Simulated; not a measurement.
{"formula": "MgBeS2", "space_group": "I-42d", "property": "point defect", "of": {"defect": "Cl on S's site"}, "method": {"name": "r²SCAN supercell at one k-point, searched from several starting structures in PBEsol, corrected for its size, and set against HSE06's band edges", "program": "VASP 6.6.1, with our DFT code for the band edges and the permittivity, and pydefect 0.10.1 for the correction", "known_error": "Twenty donors' levels were 0.15 eV from measured ones on average, but the seven deeper than 0.1 eV were 0.4 off and the worst 1.4; formation energies were 0.5 eV off for Schottky and Frenkel pairs, nearly all in halides, and a like calculation of neutral oxygen vacancies was 0.8 eV off."}, "notes": ["Charges from +1 to −1 were calculated, in a supercell of 48 atoms whose images lie 9.9 Å apart. There, at one mean-value k-point, away from Γ, VASP relaxed ten defect structures with PBEsol, and then, with r²SCAN, the best at each charge that the defect held. A relaxation stops, often at its first step in the second functional, once it is predicted to gain under 4 meV more in the first or 8 meV in the second, and that gain is counted. One that runs out of steps may have up to 50 meV left. The size correction (after Kumagai and Oba) uses a static permittivity of 7.1 to 7.4 by axis.", "The remaining notes are on the crystal's structure and ground state.", "The gap in r²SCAN is typically 20 to 30% too narrow, by our tests."], "caution": "Some of these results are doubtful; see the notes after them.", "values": {"host_band_gap_eV": 4.18, "stable_charges": [1, 0], "further_charges_may_be_stable": true, "transition_levels": [{"charges": "+1/0", "above_valence_band_eV": null, "below_conduction_band_eV": null}], "formation_energy_with_fermi_level_at_valence_band_top_eV": {"+1": -1.79, "0": null, "-1": 6.47}, "formation_energy_with_fermi_level_in_mid_gap_eV": 0.3, "growth_for_these_energies": {"favours_the_defect": "most", "chemical_potentials_from_elements_at_0_K_eV": {"Cl": -2.79, "S": -2.44}, "in_equilibrium_with": ["the phases into which the crystal would decompose, in its place", "elemental Be", "solid BeS from the Materials Project", "solid MgS from the Materials Project", "solid MgCl₂ from the Materials Project"]}, "unpaired_electrons": {"+1": 0, "0": 1}}, "structure": {"cell": {"a": 5.361, "c": 10.105}, "sites": [["Mg", "4a", 0, 0, 0], ["Be", "4b", 0, 0, 0.5], ["S", "8d", 0.2986, 0.25, 0.125]], "relaxed_in": "r²SCAN", "starting_structure": "a calculated one from the Alexandria database"}, "ground_state": {"method": "r²SCAN", "program": "our DFT code", "energy_above_hull_meV_per_atom": 63, "magnetic_order": "none"}, "notes_on_the_results": {"notes": ["Aligned by the mean electrostatic potential, HSE06's valence-band top lies 0.44 eV below r²SCAN's, and its conduction-band bottom 0.08 eV above r²SCAN's, whose gap is 3.66 eV with the supercell's settings. Unless it is said below, a deep level stays put while those edges move, so its depth changes by that edge's shift.", "It isn't known whether the defect can turn negative.", "At a charge of +1, it has 2 Be at 2.41 Å and 2 Mg at 2.52 Å, where S had 2 Be at 2.13 Å and 2 Mg at 2.44 Å. At a charge of 0 the defect has the localised electron. 39% of its orbital is on one Be, with 26% in all on three S nearby. The Be's 3 bonds to S, of 2.07 Å, hardly change, and its bond to Cl, of 2.41 Å, lengthens by 0.86 Å. The Be moves 0.76 Å relative to those neighbours.", "At a charge of −1 it or the atoms near it can rearrange, but the best such structure that was found misses being stable by 0.43 eV where it comes nearest: it has 1 Be at 2.25 Å and 2 Mg at 2.45 to 2.48 Å, where S had 2 Be at 2.13 Å and 2 Mg at 2.44 Å (of which 1 Be is now 3.47 Å away), and one Be atom has moved 1.1 Å away from the defect's site.", "These energies put the crystal 63 meV per atom above its competing phases of other formulas, so it is taken as level with them, which narrows the chemical potentials' range or fixes them.", "The following capture's numbers are only for information, and aren't settled, since the energy of one of its two charges isn't. At a charge of 0 the defect can capture a hole from the valence-band top, which frees 3.66 eV. The atoms then move, by 3.2 amu^½ Å in mass-weighted distance, and give 1.15 eV to phonons, so the emission peaks at 2.51 eV. Of that relaxation, 0.15 eV is the correction for the cell's size, mostly for the ions' polarisation beyond it. The motion and its forces are only those within the cell. By the forces that set off that motion, the phonons' mean energy is 47 meV, and so the Huang–Rhys factor is 24. That makes the band 0.55 eV wide at half its height in the cold, and 0.65 eV at 300 K. The two states' parabolas cross 1.4 eV up, which is the classical barrier to capture without light. Any error in HSE06's gap passes into these energies.", "At a charge of 0 the electron is loosely trapped. In our tests such ones came out up to 1.1 eV deeper than in HSE06, so that charge's energy and levels aren't settled.", "These numbers aren't settled, and are only for information. With the Fermi level at the valence-band top, the formation energy came out at 1.87 eV at a charge of 0. A localised carrier's energy is from an orbital of the distorted cell without it, and moves with its band edge from r²SCAN to HSE06. Counted from the valence-band top, the runs put the level (+1/0) at 3.66 eV.", "Cl₂ is taken as no richer than at 1000 K and 1 bar, and all else is at 0 K. With the Fermi level less than 1.79 eV above the valence-band top its energy is below zero, so it would form until it had pushed the Fermi level back. No growth is in equilibrium with so unstable a crystal. Its own atoms' chemical potentials are on average 0.06 eV higher than those that are used, and one element's may be many times that, which would shift the formation energies, but not the levels.", "Only the nearest neighbours are listed, so longer bonds may be left out. HSE06 often makes so wide a gap too narrow, by a few tenths of an eV or, in the widest, by over 2 eV, so levels may lie further from one edge or both than is given, and one just inside the true gap may be missed. The edges' error also passes into the formation energies of charged states, and of those with a shallow or localised carrier."]}, "run_times": {"this_property": ["Our DFT code, r²SCAN single point (8 atoms, 75 k-points): 3 s on 4 vCPUs (Intel Xeon 6975P-C).", "Our DFT code, HSE06 single point (8 atoms, 32 k-points): 5 s on 16 vCPUs (AMD EPYC).", "Our DFT code, r²SCAN single point with band energies (8 atoms, 147 k-points, bands at 4 k-points): 3 s on 4 vCPUs (Intel Xeon 6975P-C).", "Our DFT code, r²SCAN DFPT Γ-point phonons, permittivity and Born charges with their ground state (8 atoms, 75 k-points, further k-points of its own for the field's response): 24 s on 4 vCPUs (AMD EPYC).", "pydefect, finite-size charge corrections, 12 runs: 2 to 3 s each on 4 vCPUs (AMD EPYC), summing to 26 s.", "Its runs, timed or not, include those on the perfect crystal, and any on an element, but not those behind its hull of competing phases."]}}